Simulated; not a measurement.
{"formula": "LuNbO4", "space_group": "P2/c", "property": "point defect", "of": {"defect": "Pm on Lu's site"}, "method": {"name": "r²SCAN supercell at one k-point, searched from several starting structures in PBEsol, corrected for its size, and set against HSE06's band edges, with the 4f electrons of Pm held in the core, as many as Pm³⁺ has", "program": "VASP 6.6.1, with our DFT code for the band edges and the permittivity, and pydefect 0.10.1 for the correction", "known_error": "This sort of defect wasn't checked systematically, but donors' levels deeper than 0.1 eV were 0.4 eV from measured ones on average, and anion vacancies' 0.6 eV; any level at which the 4f shell of Pm gains or loses an electron is missing, and so is any charge that needs one; formation energies were 0.5 eV off for Schottky and Frenkel pairs, nearly all in halides, and a like calculation of neutral oxygen vacancies was 0.8 eV off."}, "notes": ["Charges from +2 to −2 were calculated, in a supercell of 96 atoms whose images lie 10.7 Å apart. There, at one mean-value k-point, away from Γ, VASP relaxed 17 defect structures with PBEsol, and then, with r²SCAN, the best at each charge that the defect held. A relaxation stops, often at its first step in the second functional, once it is predicted to gain under 4 meV more in the first or 8 meV in the second, and that gain is counted. One that runs out of steps may have up to 50 meV left. The size correction (after Kumagai and Oba) uses a static permittivity of 15 to 23 by axis.", "The 4f electrons of Pm are held in the core, so any band edge, level or trapping that they would bring is left out.", "O₂ is taken as no richer than at 1000 K and 1 bar, and all else is at 0 K.", "An electron that might trap itself beside it wasn't sought. Only the nearest neighbours are listed, so longer bonds may be left out. In such a compound of Nb, HSE06's gap may be too wide as well as too narrow, and the levels' depths err with it. The edges' error also passes into the formation energies of charged states, and of those with a shallow or localised carrier.", "The remaining notes are on the crystal's structure and ground state.", "In a wide-gap oxide of Ti, V, Nb, Ta, Mo or W, the gap in r²SCAN is typically 0 to 15% below the measured edge of absorption, by our tests."], "caution": "Some of these results are doubtful; see the notes after them.", "structure": {"cell": {"a": 5.051, "b": 5.358, "c": 5.246, "beta": 95.29}, "sites": [["Lu", "2e", 0, 0.2409, 0.25], ["Nb", "2f", 0.5, 0.7088, 0.25], ["O", "4g", 0.2503, 0.0744, 0.5891], ["O", "4g", 0.2605, 0.4403, 0.9799]], "relaxed_in": "r²SCAN", "starting_structure": "a calculated one from the Materials Project"}, "values": {"host_band_gap_eV": 4.97, "stable_charges": [0], "transition_levels": [], "formation_energy_with_fermi_level_at_valence_band_top_eV": {"0": 0.22}, "formation_energy_with_fermi_level_in_mid_gap_eV": 0.22, "growth_for_these_energies": {"favours_the_defect": "most", "chemical_potentials_from_elements_at_0_K_eV": {"Pm": -8.76, "Lu": -8.76}, "in_equilibrium_with": ["solid PmNbO₄ (structure by analogy)"]}}, "ground_state": {"method": "r²SCAN", "program": "our DFT code", "energy_above_hull_meV_per_atom": 0, "magnetic_order": "none"}, "notes_on_the_results": {"notes": ["Aligned by the mean electrostatic potential, HSE06's valence-band top lies 0.74 eV below r²SCAN's, and its conduction-band bottom 0.44 eV above r²SCAN's, whose gap is 3.80 eV with the supercell's settings. Unless it is said below, a deep level stays put while those edges move, so its depth changes by that edge's shift.", "At a charge of 0, it has 8 O at 2.35 to 2.44 Å, where Lu had 8 O at 2.27 to 2.41 Å. At a charge of +1 the defect has the localised hole. It is shared by two O, which close from 2.49 to 2.20 Å and hold 41% and 38% of its orbital.", "The following capture's numbers are only for information, and aren't settled, since the energy of one of its two charges isn't. At a charge of +1 the defect can capture an electron from the conduction-band bottom, which frees 4.53 eV. The atoms then move, by 3.1 amu^½ Å in mass-weighted distance, and give 1.29 eV to phonons, so the emission peaks at 3.25 eV. Of that relaxation, 0.27 eV is the correction for the cell's size, mostly for the ions' polarisation beyond it. The motion and its forces are only those within the cell. By the forces that set off that motion, the phonons' mean energy is 58 meV, and so the Huang–Rhys factor is 22. That makes the band 0.64 eV wide at half its height in the cold, and 0.71 eV at 300 K. The two states' parabolas cross 2.1 eV up, which is the classical barrier to capture without light. Any error in HSE06's gap passes into these energies.", "A hole traps itself beside it by 0.44 eV, and in the perfect crystal by 0.40 eV, so the defect hardly binds it, and the energy and levels at a charge of +1 aren't counted.", "These numbers aren't settled, and are only for information. With the Fermi level at the valence-band top, the formation energy came out at 0.78 eV at a charge of +2 and −0.22 eV at +1. A localised carrier's energy is from an orbital of the distorted cell without it, and moves with its band edge from r²SCAN to HSE06. Counted from the valence-band top, the runs put the level (+1/0) at 0.44 eV.", "Another form of this crystal is 5 meV per atom lower, so this one may be unstable to a distortion that this supercell can't hold."]}, "run_times": {"this_property": ["Our DFT code, r²SCAN single point (12 atoms, 72 k-points): 8 s on 4 vCPUs (Intel Xeon).", "Our DFT code, HSE06 single point with band energies (12 atoms, 40 k-points, bands at 3 k-points): 52 s on 16 vCPUs (AMD EPYC).", "Our DFT code, r²SCAN single point with band energies (12 atoms, 160 k-points, bands at 4 k-points): 13 s on 4 vCPUs (Intel Xeon).", "Our DFT code, r²SCAN DFPT Γ-point phonons, permittivity and Born charges with their ground state (12 atoms, 72 k-points, further k-points of its own for the field's response): 25 s on 16 vCPUs (AMD EPYC).", "pydefect, finite-size charge corrections, 19 runs: 2 to 8 s each on 4 vCPUs, summing to 58 s.", "Its runs, timed or not, include those on the perfect crystal, and any on an element, but not those behind its hull of competing phases."]}}